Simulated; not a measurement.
{"formula": "V4Mn5Si", "space_group": "P4/mmm", "property": "Bader charges", "method": {"name": "r²SCAN, with Bader's analysis of the density", "program": "our DFT code", "known_error": "In our tests on over 100 crystals, our DFT code's and VASP's mean charges of an element differed by 0.01 e in the median, and by about 0.3 e at most, in perchlorates, where our DFT code's match a calculation with all the electrons."}, "notes": ["Sites are numbered by element in the order of the structure's list, and are given only where an element's atoms differ by 0.05 e or more.", "A Bader charge is not an oxidation state: in a salt it's usually smaller, and in an alloy it also counts how the atoms share the space.", "Our own script averages the atoms' charges, and gives any maximum of the density on a bond between two like atoms of a non-metal or metalloid to those atoms.", "Electrons between the atoms, as in an electride, count as an atom's unless the density has a maximum there.", "The remaining notes are on the crystal's structure and ground state.", "r²SCAN can give a metal moments that are too large, or that the real one lacks, and can choose the wrong order.", "r²SCAN's large moments on V made several metals' volumes over 5% too large in our tests."], "structure": {"cell": {"a": 3.032, "c": 14.235}, "sites": [["V", "2g", 0, 0, 0.1043], ["V", "2g", 0, 0, 0.3122], ["Mn", "1c", 0.5, 0.5, 0], ["Mn", "2h", 0.5, 0.5, 0.2056], ["Mn", "2h", 0.5, 0.5, 0.4085], ["Si", "1b", 0, 0, 0.5]], "relaxed_in": "r²SCAN", "starting_structure": "a calculated one from the Alexandria database"}, "values": {"mean_charges_e": {"V": 0.61, "Mn": -0.39, "Si": -0.48}, "charges_of_unlike_sites_e": {"V1": 0.57, "V2": 0.65, "Mn1": -0.55, "Mn2": -0.54, "Mn3": -0.16}, "mean_basin_volumes_Å3": {"V": 11.6, "Mn": 14.0, "Si": 14.2}}, "ground_state": {"method": "r²SCAN", "program": "our DFT code", "energy_above_hull_meV_per_atom": 58, "magnetic_order": "ferrimagnetic"}, "run_times": {"this_property": ["Our DFT code, r²SCAN single point with Bader charges (10 atoms, 676 k-points, spin-polarised): 90 s on 4 vCPUs (AMD EPYC)."]}}